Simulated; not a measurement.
{"material": "amorphous Hf₀.₉P₀.₁O₂.₀₅ on SiGe₃", "family": "amorphous insulators on silicon, germanium and other cubic channels", "design": {"channel": "SiGe3", "host": "Hf", "guest": "P", "share": 0.1, "nitrogen": 0}, "what": "one cell of amorphous Hf₀.₉P₀.₁O₂.₀₅", "formula": "Hf32O74P4", "method": "Quenched from the melt with the learned potential PET-MAD, which also gave the vibrations, and relaxed with its cell in r²SCAN (our DFT code). The gap with vibrations is from one snapshot, so its difference from the gap at rest is noisy. A gap is at Γ. It passes over one filled level for every 20 anions, and up to as many empty ones that are spread over fewer than ten atoms. The optical permittivity is from r²SCAN in VASP.", "check_against_measurements": {"summary": "This method failed its check, against internal photoemission from one group on 12 channels and photoemission from seven groups on silicon. Between channels, a change in the insulator's conduction edge over the channel's valence edge was 0.68 eV off (root mean square), where 0.5 was allowed and predicting no change gives 0.70. A change of insulator was 0.69 eV off for electrons, against 0.64, and 0.87 for holes, against 0.92. Without silica, both were about twice as far off as predicting no change. Against internal photoemission, the conduction edges of insulators other than silica lay 0.5 eV too low on silicon, on average, and 0.5 eV too high on germanium. Barriers for holes were 0.7 eV too high on average, and Al₂O₃'s and HfO₂'s on silicon 0.9 to 2.3 eV too high. Nine of the alloy channels weren't compared, SiGe among them. The channel's gap, which the barrier for electrons subtracts, is unchecked, as are the density, the permittivity and the bonds.", "properties": {}}, "caveats": ["By our own rule, a cell is partly crystallised if its cations' strongest Bragg peak is over half a perfect crystal's. Glassy ones have 0.15 to 0.4 of it, and some lie between.", "The hybrid's gaps of these glasses can miss those of real films by about 2 eV either way. Silica's is 9.9 eV against a measured 8.9 (Afanas'ev and Stesmans, 2000)."], "quench_ps": 13.8, "partly_crystallised": false, "density_g_cm3": 7.637, "optical_permittivity_zz": 3.669, "gap_ev": {"r2scan": 4.566, "hse06": 5.651, "dielectric_dependent_pbe0": 6.625, "dielectric_dependent_pbe0_with_vibrations": 6.294}, "cations": {"Hf": {"anions_around": 6.094, "median_bond_angstrom": 2.097}, "P": {"anions_around": 4.0, "median_bond_angstrom": 1.539}}, "largest_force_left_ev_angstrom": 0.033, "structure_from_learned_potential": {"lattice_angstrom": [[11.526, 0.0, 0.0], [0.0, 11.526, 0.0], [0.0, 0.0, 11.526]], "sites_fractional": [["Hf", 0.2864, 0.6302, 0.5711], ["O", 0.2285, 0.3455, 0.5694], ["O", 0.7461, 0.9425, 0.3701], ["P", 0.7216, 0.5719, 0.9355], ["O", 0.3786, 0.1551, 0.6336], ["P", 0.8021, 0.0525, 0.6149], ["O", 0.282, 0.1022, 0.8889], ["O", 0.4246, 0.9938, 0.5023], ["O", 0.616, 0.5774, 0.6014], ["O", 0.4742, 0.6507, 0.1102], ["O", 0.9871, 0.851, 0.4323], ["O", 0.9715, 0.3869, 0.8156], ["O", 0.7469, 0.8662, 0.1486], ["Hf", 0.3174, 0.5256, 0.8731], ["O", 0.9429, 0.6864, 0.7663], ["Hf", 0.5699, 0.7065, 0.7228], ["O", 0.1108, 0.7045, 0.5517], ["P", 0.6526, 0.4529, 0.5828], ["O", 0.3367, 0.8481, 0.845], ["O", 0.3739, 0.0653, 0.2592], ["Hf", 0.251, 0.5782, 0.1543], ["O", 0.2578, 0.9764, 0.6443], ["O", 0.9774, 0.0931, 0.9425], ["O", 0.8926, 0.6353, 0.5629], ["O", 0.2206, 0.7319, 0.218], ["Hf", 0.9448, 0.6435, 0.1753], ["O", 0.2084, 0.5723, 0.4169], ["Hf", 0.2019, 0.1102, 0.2996], ["O", 0.5764, 0.3474, 0.2225], ["Hf", 0.2748, 0.406, 0.401], ["O", 0.5483, 0.7845, 0.3438], ["O", 0.4529, 0.6294, 0.8492], ["O", 0.2766, 0.6476, 0.9971], ["Hf", 0.9492, 0.2024, 0.8171], ["Hf", 0.9992, 0.4572, 0.9878], ["O", 0.9005, 0.1214, 0.6733], ["Hf", 0.2164, 0.9578, 0.8175], ["Hf", 0.9846, 0.3604, 0.2544], ["O", 0.4229, 0.7173, 0.6283], ["O", 0.0964, 0.3952, 0.382], ["O", 0.9889, 0.2993, 0.0725], ["O", 0.3867, 0.4163, 0.0043], ["Hf", 0.7488, 0.1057, 0.3255], ["O", 0.5697, 0.3673, 0.6418], ["O", 0.2386, 0.104, 0.4715], ["Hf", 0.4778, 0.0167, 0.1257], ["Hf", 0.6307, 0.7342, 0.2073], ["O", 0.8733, 0.481, 0.1542], ["O", 0.2789, 0.2699, 0.2738], ["O", 0.7734, 0.1195, 0.5023], ["Hf", 0.3713, 0.2412, 0.9251], ["Hf", 0.4022, 0.3272, 0.614], ["O", 0.096, 0.4951, 0.1532], ["Hf", 0.6526, 0.1381, 0.8441], ["O", 0.0619, 0.8705, 0.7462], ["O", 0.1114, 0.2181, 0.7579], ["Hf", 0.7328, 0.4301, 0.2964], ["O", 0.03, 0.6536, 0.3231], ["O", 0.3094, 0.7775, 0.457], ["O", 0.3836, 0.4903, 0.5286], ["O", 0.8889, 0.4643, 0.3751], ["Hf", 0.9908, 0.1264, 0.1086], ["Hf", 0.0203, 0.5442, 0.4641], ["O", 0.8376, 0.5074, 0.9145], ["O", 0.7825, 0.2341, 0.8698], ["O", 0.8092, 0.7058, 0.2678], ["O", 0.3432, 0.9079, 0.0754], ["O", 0.9994, 0.8225, 0.1577], ["Hf", 0.151, 0.7762, 0.3838], ["Hf", 0.7009, 0.8744, 0.984], ["O", 0.6591, 0.4246, 0.4524], ["O", 0.6402, 0.5579, 0.2245], ["O", 0.1487, 0.0607, 0.1268], ["O", 0.048, 0.1959, 0.2722], ["O", 0.5785, 0.8107, 0.8717], ["Hf", 0.145, 0.3797, 0.7273], ["O", 0.5461, 0.8516, 0.0899], ["Hf", 0.4535, 0.2309, 0.2758], ["Hf", 0.5109, 0.4807, 0.1217], ["O", 0.8429, 0.9271, 0.6043], ["Hf", 0.1759, 0.8847, 0.1283], ["O", 0.4392, 0.182, 0.0771], ["Hf", 0.9909, 0.7926, 0.8964], ["O", 0.5112, 0.2256, 0.8367], ["O", 0.1558, 0.4461, 0.9112], ["O", 0.7334, 0.6787, 0.0164], ["O", 0.9993, 0.6419, 0.0027], ["Hf", 0.4804, 0.829, 0.4945], ["O", 0.3641, 0.4813, 0.2428], ["O", 0.6252, 0.0363, 0.9826], ["Hf", 0.8742, 0.8721, 0.2881], ["O", 0.6079, 0.8264, 0.6092], ["O", 0.8505, 0.8821, 0.9058], ["O", 0.7714, 0.4284, 0.6382], ["O", 0.6941, 0.0581, 0.6956], ["O", 0.3287, 0.3594, 0.7823], ["O", 0.6309, 0.4892, 0.9845], ["O", 0.7018, 0.6102, 0.8083], ["Hf", 0.8884, 0.5281, 0.7168], ["O", 0.2335, 0.5597, 0.7226], ["O", 0.8766, 0.0444, 0.2151], ["Hf", 0.9661, 0.7943, 0.6085], ["O", 0.4282, 0.2899, 0.4357], ["O", 0.0276, 0.4676, 0.6245], ["O", 0.8156, 0.2727, 0.2749], ["P", 0.3235, 0.0571, 0.5628], ["O", 0.1687, 0.933, 0.3047], ["O", 0.1286, 0.8814, 0.9597], ["Hf", 0.428, 0.7689, 0.9703], ["O", 0.5904, 0.1049, 0.2532]]}, "structure_after_r2scan": {"lattice_angstrom": [[11.576, -0.038, 0.26], [-0.038, 11.575, 0.129], [0.26, 0.129, 11.398]], "sites_fractional": [["Hf", 0.2892, 0.6284, 0.5656], ["O", 0.2305, 0.3446, 0.5732], ["O", 0.7432, 0.9365, 0.3727], ["P", 0.7167, 0.5759, 0.9319], ["O", 0.3778, 0.1557, 0.631], ["P", 0.8043, 0.0499, 0.621], ["O", 0.2814, 0.1023, 0.8875], ["O", 0.4296, 0.0021, 0.492], ["O", 0.6213, 0.5828, 0.5976], ["O", 0.4398, 0.6381, 0.1061], ["O", 0.9874, 0.853, 0.4349], ["O", 0.9661, 0.3858, 0.8216], ["O", 0.7522, 0.8659, 0.1455], ["Hf", 0.3136, 0.5251, 0.8738], ["O", 0.9479, 0.684, 0.7699], ["Hf", 0.5693, 0.7082, 0.7186], ["O", 0.1137, 0.7051, 0.5532], ["P", 0.6572, 0.4588, 0.579], ["O", 0.3393, 0.8503, 0.8435], ["O", 0.3729, 0.0611, 0.2578], ["Hf", 0.2586, 0.5856, 0.1563], ["O", 0.2647, 0.9721, 0.6398], ["O", 0.9671, 0.0967, 0.9501], ["O", 0.8945, 0.6363, 0.5663], ["O", 0.2226, 0.7376, 0.2163], ["Hf", 0.9538, 0.639, 0.1833], ["O", 0.2093, 0.5697, 0.4147], ["Hf", 0.2015, 0.1108, 0.2998], ["O", 0.5783, 0.3453, 0.217], ["Hf", 0.2753, 0.402, 0.4007], ["O", 0.5518, 0.7784, 0.3489], ["O", 0.4504, 0.6302, 0.8457], ["O", 0.2623, 0.6487, 0.9903], ["Hf", 0.9431, 0.2029, 0.819], ["Hf", 0.9926, 0.4593, 0.9893], ["O", 0.8998, 0.1222, 0.6746], ["Hf", 0.2208, 0.9593, 0.8156], ["Hf", 0.9892, 0.3593, 0.2594], ["O", 0.4252, 0.7129, 0.6225], ["O", 0.097, 0.3922, 0.3863], ["O", 0.9955, 0.3028, 0.0791], ["O", 0.3823, 0.4138, 0.0041], ["Hf", 0.7476, 0.1005, 0.3294], ["O", 0.5694, 0.3734, 0.6373], ["O", 0.2401, 0.1063, 0.4714], ["Hf", 0.4803, 0.0101, 0.1256], ["Hf", 0.6416, 0.7335, 0.2126], ["O", 0.87, 0.4802, 0.1509], ["O", 0.2839, 0.266, 0.2734], ["O", 0.7756, 0.1129, 0.5053], ["Hf", 0.369, 0.2403, 0.9267], ["Hf", 0.4039, 0.3282, 0.6138], ["O", 0.0934, 0.5027, 0.1591], ["Hf", 0.6461, 0.1403, 0.8478], ["O", 0.0667, 0.87, 0.745], ["O", 0.1069, 0.2187, 0.7616], ["Hf", 0.7353, 0.4309, 0.2834], ["O", 0.0328, 0.6618, 0.3307], ["O", 0.3122, 0.7796, 0.4528], ["O", 0.3845, 0.4889, 0.5227], ["O", 0.8936, 0.4719, 0.3668], ["Hf", 0.9944, 0.1306, 0.1131], ["Hf", 0.0213, 0.5423, 0.4642], ["O", 0.8326, 0.5116, 0.9158], ["O", 0.7749, 0.2346, 0.8719], ["O", 0.8107, 0.7028, 0.2712], ["O", 0.3465, 0.9084, 0.0711], ["O", 0.0027, 0.8197, 0.1594], ["Hf", 0.1546, 0.7799, 0.3853], ["Hf", 0.7007, 0.87, 0.9812], ["O", 0.668, 0.4339, 0.4471], ["O", 0.6334, 0.5581, 0.2152], ["O", 0.1508, 0.065, 0.1243], ["O", 0.0488, 0.1951, 0.2783], ["O", 0.5781, 0.8092, 0.8705], ["Hf", 0.1433, 0.381, 0.7307], ["O", 0.5461, 0.8377, 0.0961], ["Hf", 0.4578, 0.2237, 0.2755], ["Hf", 0.5046, 0.4778, 0.1215], ["O", 0.846, 0.9258, 0.6137], ["Hf", 0.1765, 0.8894, 0.1256], ["O", 0.4446, 0.1763, 0.073], ["Hf", 0.9936, 0.7925, 0.8969], ["O", 0.5067, 0.2267, 0.8286], ["O", 0.1505, 0.4465, 0.9115], ["O", 0.7227, 0.6799, 0.0138], ["O", 0.9947, 0.642, 0.0052], ["Hf", 0.4793, 0.8342, 0.4945], ["O", 0.3607, 0.4759, 0.2451], ["O", 0.6211, 0.0297, 0.9841], ["Hf", 0.877, 0.8693, 0.2926], ["O", 0.6026, 0.8364, 0.6088], ["O", 0.852, 0.8783, 0.9007], ["O", 0.7722, 0.4326, 0.6366], ["O", 0.695, 0.0547, 0.7052], ["O", 0.3254, 0.3588, 0.7837], ["O", 0.6227, 0.4924, 0.9775], ["O", 0.7056, 0.6163, 0.8026], ["Hf", 0.8856, 0.5296, 0.7203], ["O", 0.2361, 0.5585, 0.7212], ["O", 0.8815, 0.0422, 0.2227], ["Hf", 0.9694, 0.7929, 0.6126], ["O", 0.43, 0.2886, 0.4336], ["O", 0.0286, 0.4691, 0.6279], ["O", 0.8152, 0.2721, 0.2781], ["P", 0.3274, 0.0601, 0.5581], ["O", 0.1676, 0.9358, 0.3034], ["O", 0.1268, 0.886, 0.9591], ["Hf", 0.4261, 0.7671, 0.9679], ["O", 0.5922, 0.1, 0.2555]]}, "run_times": ["r²SCAN and HSE06 on the channel's crystal in our DFT code (8 atoms): 227 s on 16 vCPUs (AMD EPYC).", "melt, quench and vibrations of the glass with PET-MAD, 6 runs (110 atoms): 2,249 to 2,726 s each on 4 vCPUs (AMD EPYC).", "r²SCAN relaxation of the glass in our DFT code, 6 runs (110 atoms): 255 to 842 s each on 16 vCPUs (AMD EPYC).", "levels of the glass in our DFT code, once with HSE06 and twice with dielectric-dependent PBE0, 6 runs (110 atoms): 584 to 987 s each on 16 vCPUs (AMD EPYC, Intel Xeon).", "melt and quench of the insulator on the channel with PET-MAD, 10 runs (226 atoms): 733 to 3,907 s each on 16 vCPUs (AMD EPYC, Intel Xeon).", "r²SCAN relaxation of the stack in our DFT code, 10 runs (226 atoms): 285 to 1,036 s each on 16 vCPUs (AMD EPYC, Intel Xeon)."]}